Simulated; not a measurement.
{"formula": "Tl2Pb3Br8", "space_group": "C2/m", "property": "electric field gradients and quadrupole couplings", "method": {"name": "r²SCAN+rVV10", "program": "dft", "known_error": "In our tests on 74 crystals, 83 quadrupole couplings of various elements lay typically 10% from the measured ones, and within 25% four times in five, though small ones can be far off."}, "notes": ["The gradients are for atoms at rest. Vzz is the tensor's principal value of largest size. A coupling is the size of eQVzz/h, for the isotope's tabulated quadrupole moment Q (Stone, IAEA, INDC(NDS)-0833, 2021). A site's number counts its element's sites in the structure's order.", "Spin–orbit coupling is left out, which can move the gradients at and beside Tl and Pb. In our tests it moved some heavy elements' by next to nothing, and Bi's in Bi₂Se₃ by over half.", "We haven't compared a gradient at Tl, Pb1 and Pb2 with measurement, so the known error doesn't cover it.", "The remaining notes are on the crystal's structure and ground state.", "Without spin–orbit coupling, the gap in r²SCAN+rVV10 of a halide of Tl or Pb is typically about 10% too narrow.", "With spin–orbit coupling a gap in r²SCAN+rVV10 is usually too narrow, so it needn't be nearer the real one than the gap without."], "caution": "Some of these results are doubtful; see the notes after them.", "structure": {"cell": {"a": 16.025, "b": 8.699, "c": 7.602, "beta": 108.37}, "sites": [["Tl", "4i", 0.2626, 0, 0.8338], ["Pb", "2a", 0, 0, 0], ["Pb", "4h", 0, 0.2594, 0.5], ["Br", "4i", 0.1146, 0, 0.4033], ["Br", "4i", 0.3807, 0, 0.5533], ["Br", "8j", 0.1125, 0.2423, 0.9024]], "relaxed_in": "r²SCAN+rVV10", "starting_structure": "a calculated one from the Open Quantum Materials Database"}, "values": {"sites": {"Tl": {"Vzz_1e21_V_per_m2": -4.11, "asymmetry": 0.08}, "Pb1": {"Vzz_1e21_V_per_m2": 4.55, "asymmetry": 0.62}, "Pb2": {"Vzz_1e21_V_per_m2": 2.6, "asymmetry": 1.0}, "Br1": {"Vzz_1e21_V_per_m2": 5.37, "asymmetry": 0.3, "Vzz_axis": "along its bonds to Pb and Tl", "isotope": "79Br", "quadrupole_coupling_size_MHz": 40.1, "highest_NQR_line_MHz": 20.4}, "Br2": {"Vzz_1e21_V_per_m2": -16.2, "asymmetry": 0.29, "Vzz_axis": "at 86° to its shortest bond (to Pb)", "isotope": "79Br", "quadrupole_coupling_size_MHz": 121, "highest_NQR_line_MHz": 61.4}, "Br3": {"Vzz_1e21_V_per_m2": -10.0, "asymmetry": 0.4, "Vzz_axis": "towards a neighbouring Tl", "isotope": "79Br", "quadrupole_coupling_size_MHz": 74.6, "highest_NQR_line_MHz": 38.3}}}, "ground_state": {"method": "r²SCAN+rVV10", "program": "dft", "energy_above_hull_meV_per_atom": 69, "magnetic_order": "none"}, "notes_on_the_results": {"notes": ["By Löwdin's projections, Br1's p orbital along the axis of Vzz holds 1.75 electrons, and the two across it 1.82 each on average; Br2's p orbital along the axis of Vzz holds 1.92 electrons, and the two across it 1.73 each on average; Br3's p orbital along the axis of Vzz holds 1.87 electrons, and the two across it 1.76 each on average. These counts move charge from anions to cations, so they compare only between sites with like neighbours, and to about 0.03 electron. In our tests an imbalance of under 0.2 electron followed the gradient poorly.", "Where the asymmetry is near 1, Vzz's sign and axis say little."]}, "run_times": {"this_property": ["r²SCAN+rVV10 single point with electric field gradients (13 atoms, 84 k-points): 11 s on 16 vCPUs (AMD EPYC).", "r²SCAN+rVV10 single point (13 atoms, 84 k-points): 11 s on 16 vCPUs (Intel Xeon).", "Together these used 5.9 vCPU-minutes."]}}